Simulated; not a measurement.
{"formula": "K3PuSb2Te6", "space_group": "C2/m", "property": "Mössbauer parameters", "of": {"nucleus": "121Sb"}, "method": {"name": "r²SCAN+rVV10", "program": "dft", "known_error": "In our tests its isomer shifts missed 16 measured ones by 0.5 mm/s on average, and its quadrupole couplings missed 83 measured ones of various elements, three of them Sb's, by 10% in the median."}, "notes": ["The parameters are for atoms at rest. Velocities are for the γ ray of 37.13 keV. The coupling is eQVzz, for the ground level's tabulated quadrupole moment Q of −543 mb (Stone, IAEA, INDC(NDS)-0833, 2021).", "The hyperfine field rests on the calculated magnetic order, leaves out its orbital and dipolar parts, and isn't given as a value. At Sb in Pd₂MnSb it was 15% too large (Phys. Rev. C 13, OSTI 7362589).", "The isomer shift is against InSb, from the density at the nucleus by a straight line that is fitted to the measured shifts of 16 sites. In our tests that line put InSb itself at +0.47 mm/s, and not at zero. How well it ranks similar crystals hasn't been tested.", "Spin–orbit coupling is left out, which can move the gradients at and beside Pu, Sb and Te. In our tests it moved some heavy elements' by next to nothing, and Bi's in Bi₂Se₃ by over half.", "The gradients are those of the magnetic state, whose order, uneven filling of the orbitals or slight distortion can give a site a gradient or an asymmetry that the structure's symmetry forbids.", "The remaining notes are on the crystal's structure and ground state.", "A partly filled 5f shell has several states in r²SCAN, and a calculation can end in one that is up to 0.1 eV per atom above the lowest, with another gap and another ranking of the magnetic orders.", "Spin–orbit coupling, which is left out, splits the 5f bands of plutonium, and may change the band gap markedly.", "With moments on an open 5f shell, the gap in r²SCAN+rVV10 was typically one to two thirds of HSE06's in our tests, both without spin–orbit coupling, which may narrow them.", "r²SCAN+rVV10 can choose the wrong magnetic order, or give one to a crystal that really has none."], "caution": "The crystal's structure or ground state is in some doubt; see the notes after the results.", "values": {"sites": {"Sb": {"isomer_shift_mm_per_s": -7.26, "quadrupole_coupling_mm_per_s": 0.8, "Vzz_1e21_V_per_m2": -1.83, "asymmetry": 0.16, "Vzz_axis": "at 58° to its shortest bond (to Te)", "contact_hyperfine_field_T": null}}}, "structure": {"cell": {"a": 7.808, "b": 13.526, "c": 8.52, "beta": 107.91}, "sites": [["K", "2a", 0, 0, 0], ["K", "4g", 0, 0.334, 0], ["Pu", "2d", 0, 0.5, 0.5], ["Sb", "4h", 0, 0.1672, 0.5], ["Te", "4i", 0.2305, 0, 0.7118], ["Te", "8j", 0.2399, 0.3303, 0.71]], "relaxed_in": "r²SCAN+rVV10", "starting_structure": "a calculated one from the Alexandria database"}, "ground_state": {"method": "r²SCAN+rVV10", "program": "dft", "energy_above_hull_meV_per_atom": 4, "magnetic_order": "antiferromagnetic", "kind_of_order_is_decided_in_this_method": false}, "notes_on_the_results": {"notes": ["At Sb the calculation gives a contact hyperfine field of size 1.9 T.", "By Löwdin's projections, Sb's valence shell holds 1.96 s and 2.57 p electrons, of which the p orbital along the axis of Vzz holds 0.88 electrons, and the two across it 0.85 each on average. These counts move charge from anions to cations, so they compare only between sites with like neighbours, and to about 0.03 electron. In our tests an imbalance of under 0.2 electron followed the gradient poorly. In a few test crystals an s electron was worth about −19 mm/s of shift, and a p electron +1.", "The remaining notes are on the crystal's structure and ground state.", "The ground state's moments on plutonium are the spins alone, without the orbital moments that spin–orbit coupling brings. The real moments on plutonium, and their order, may be quite different, or they may vanish.", "The magnetic order is undecided, since the lowest states are too close to rank with confidence.", "The gap depends on the order: in r²SCAN+rVV10 and on the same k-points, another state, with a net moment of 5.0 μB per formula unit, has a gap that is 0.07 eV narrower."]}, "run_times": {"this_property": ["r²SCAN+rVV10 single point with electric field gradients (24 atoms, 80 k-points, spin-polarised): 14 min on 16 vCPUs (Intel Xeon).", "r²SCAN+rVV10 single point (24 atoms, 80 k-points, spin-polarised): 15 min on 16 vCPUs (Intel Xeon).", "Together these used 7.7 vCPU-hours."]}}